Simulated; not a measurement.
{"material": "amorphous SiO₂/largely crystalline HfO₂ with an oxide layer of 75% V and 25% Sn", "family": "dipole layers between amorphous silica and largely crystalline hafnia", "design": {"dopant": "Sn", "codopant": "V", "share": 75}, "added_cations_1e14_per_cm2": {"Sn": 1.81, "V": 5.44}, "method": "Learned potentials made this structure. NEP89 quenched the two films, and PET-MAD relaxed them, and then, with every mass set to 25 u, melted the middle of the stack at 5000 K, held it at 3200 K for 4.5 ps, cooled it to 1400 K in 9 ps and then to 100 K, and relaxed it. r²SCAN at 500 eV (PAW, Γ point, dipole correction) then relaxed it for up to 12 steps, towards 0.12 eV/Å. Atoms tagged 0 stayed where the potentials put them, and those tagged 2 moved as one body. The undoped stacks' and crystalline oxides' values were calculated beforehand in the DFT code, with the same PAW files. A threshold shift is the vacuum step of a blank, which is the same stack with a layer of HfO₂, less this stack's.", "check_against_measurements": "This method missed its check: for six elements, differences between mean shifts were 0.32 V off, where 0.25 was allowed and predicting no change gives 0.44. That supports a large change's direction, and not its size. The other quantities are unchecked. No measured shift was compared for Sn. No measured shift was compared for V.", "limits": "There is no silicon channel, gate metal or fixed charge, and the layer was put at the interface by hand. The potentials have no explicit long-range electrostatics. PET-MAD's energies favour large dipoles more than r²SCAN's do, so it probably exaggerates differences between layers. The slab's free faces can set its gap. The melt's height is fixed by an assumed volume for each oxide, which the added thickness mostly repeats.", "note": "This is one small glass. Its step scatters from glass to glass by 0.6 to 1.2 V, depending on the layer, so only the mean of many is a prediction. A state's shares are as the DFT code divides it among the atoms, and another division would give other shares.", "zero_of_the_shifts": "The blank only adds HfO₂ to HfO₂, which should shift nothing, yet its vacuum step lies 0.26 ± 0.05 V from that of the stack with no layer, for an unknown cause. So the zero of these shifts is unsure by about that much, and those from the blank were mostly more negative than the measured ones. This layer's mean shift is negative from the blank and positive from the stack with no layer, so the calculation doesn't show which way it moves a threshold.", "threshold_shift_of_all_cells_V": {"mean": -0.144, "standard_error": 0.078, "cells": 119, "mean_from_the_stack_with_no_layer": 0.134}, "r2SCAN": {"vacuum_step_hafnia_less_silica_eV": -0.91, "slab_gap_eV": 2.198, "highest_filled_state_shares": {"O": 0.95, "Si": 0.0, "Hf": 0.04, "V": 0.0, "Sn": 0.0}, "lowest_empty_state_shares": {"O": 0.22, "Si": 0.0, "Hf": 0.03, "V": 0.74, "Sn": 0.0}, "threshold_shift_V": -0.712, "largest_force_left_eV_per_angstrom": 0.062, "dopants": {"Sn": {"effective_coordination_number": 5.2, "oxygen_bond_angstrom": 2.043, "share_of_its_oxygens_on_Si": 0.27, "share_of_its_oxygens_on_Hf": 0.55}, "V": {"effective_coordination_number": 4.02, "oxygen_bond_angstrom": 1.736, "share_of_its_oxygens_on_Si": 0.12, "share_of_its_oxygens_on_Hf": 0.58}}, "Si_O_Si_bridges": 43, "oxygens_on_one_Si": 10, "O_O_bonds": 0}, "structure_from_the_learned_potentials": {"cell_angstrom": [10.5, 10.5, 30.0], "elements": "O Si O Si O O O Si Si Si Si O O O O O O O Si O O O O O O O O Si Si O O O Si Si Si Si O O O O O Si O Si Si O O Si O O O Si Si Si O O Si O O O O O O O O O O Si Si O O Si O O O O Hf O Hf O Hf O O O O O O O Hf O O O O Hf O Hf Hf Hf Hf Hf O O O O O O O O Hf Hf O O O O O O O O Hf Hf O O Hf O Hf O O Hf O Hf O Hf O O Hf O Hf O Hf Hf O Hf O O O O O O O V O V V O O V O O O Sn O V O O O O O Sn O O V", "tags": "111000110111011110001100110111010010110011110001111000000001000001000001122112111111121221121221221122221211112111222112122222222112112122121122111111111111111111111111111", "positions_angstrom": [[10.191, 7.329, 12.211], [5.535, 6.261, 15.43], [6.244, 2.627, 9.637], [8.991, 2.382, 6.511], [5.299, 9.043, 7.41], [9.316, 6.219, 5.425], [8.653, 4.945, 18.226], [8.959, 1.95, 11.601], [4.609, 7.704, 7.993], [2.126, 5.17, 11.43], [5.04, 3.33, 10.462], [1.923, 0.429, 10.684], [9.418, 9.768, 7.772], [0.057, 1.898, 11.83], [7.145, 5.294, 9.926], [2.735, 6.678, 11.328], [4.453, 4.747, 9.837], [3.86, 3.095, 8.298], [1.38, 1.75, 6.87], [6.755, 5.609, 5.418], [6.652, 7.02, 14.519], [4.398, 7.82, 9.605], [10.026, 8.776, 5.424], [5.055, 3.831, 6.159], [8.222, 5.693, 12.262], [8.462, 1.171, 10.255], [8.08, 2.36, 7.865], [4.035, 7.695, 11.216], [9.801, 5.87, 11.664], [3.208, 4.32, 12.322], [10.437, 7.407, 7.623], [7.974, 7.852, 18.73], [5.292, 5.45, 6.091], [2.692, 6.386, 6.442], [2.86, 1.168, 9.606], [8.342, 5.941, 9.051], [5.383, 7.026, 11.859], [9.658, 5.762, 10.027], [0.071, 2.704, 6.783], [8.96, 0.892, 5.807], [1.966, 4.47, 9.949], [1.046, 0.614, 12.037], [0.634, 5.031, 12.072], [9.726, 8.733, 11.591], [9.948, 10.167, 6.274], [8.339, 5.241, 7.61], [8.464, 3.611, 5.592], [7.396, 1.619, 9.117], [8.115, 8.838, 11.767], [0.013, 9.906, 12.323], [5.924, 3.893, 11.775], [4.161, 2.634, 6.776], [5.199, 0.071, 7.925], [8.218, 5.172, 5.991], [0.951, 0.298, 6.272], [2.693, 2.35, 6.105], [10.4, 7.28, 5.992], [2.547, 5.174, 7.535], [3.906, 0.121, 8.903], [10.22, 8.779, 10.039], [8.208, 7.57, 8.892], [5.4, 6.366, 7.458], [3.919, 6.022, 5.408], [6.625, 0.3, 8.633], [1.715, 1.569, 8.433], [3.818, 2.196, 10.582], [4.995, 1.237, 6.799], [9.597, 8.398, 8.622], [3.162, 4.442, 8.863], [3.12, 7.67, 7.336], [1.366, 6.71, 5.59], [7.359, 4.58, 11.373], [2.654, 4.878, 17.451], [1.78, 9.597, 24.588], [1.781, 6.099, 24.592], [8.977, 5.332, 15.468], [4.433, 4.45, 20.526], [1.778, 2.596, 24.588], [6.746, 9.363, 19.197], [0.034, 2.578, 20.856], [4.006, 0.708, 20.409], [2.958, 5.976, 20.164], [2.83, 3.395, 19.958], [5.362, 6.21, 20.977], [3.708, 2.572, 16.475], [4.185, 4.349, 22.579], [4.012, 10.202, 15.501], [9.434, 4.355, 22.577], [2.931, 7.848, 24.164], [7.447, 0.768, 19.198], [8.151, 9.472, 20.706], [9.438, 7.847, 22.579], [5.85, 9.823, 17.386], [2.927, 0.847, 24.161], [6.706, 0.85, 22.775], [4.137, 8.71, 17.179], [0.345, 9.597, 23.059], [5.596, 6.099, 23.063], [3.992, 7.73, 20.386], [9.312, 7.778, 20.459], [9.431, 0.854, 22.576], [1.46, 4.349, 22.774], [9.471, 9.601, 24.527], [9.469, 2.602, 24.528], [8.089, 6.028, 20.49], [9.473, 6.099, 24.534], [6.769, 2.582, 17.438], [0.108, 6.117, 20.958], [1.415, 9.696, 19.286], [9.392, 4.48, 20.371], [6.71, 4.35, 22.773], [2.718, 7.881, 18.452], [0.126, 9.635, 20.988], [5.373, 9.62, 20.745], [4.181, 0.848, 22.578], [7.032, 6.098, 24.591], [4.222, 9.6, 24.536], [2.456, 3.856, 14.741], [3.907, 0.04, 13.533], [8.177, 0.849, 24.16], [2.865, 9.363, 20.717], [4.222, 6.096, 24.532], [8.181, 7.848, 24.163], [1.465, 7.848, 22.772], [2.927, 4.346, 24.162], [7.029, 2.601, 24.589], [6.712, 7.847, 22.774], [5.592, 2.6, 23.062], [7.031, 9.598, 24.589], [9.187, 0.769, 20.392], [3.268, 10.324, 18.22], [5.593, 9.598, 23.063], [1.64, 2.285, 17.88], [5.994, 9.886, 13.273], [0.342, 2.599, 23.059], [8.083, 2.859, 20.122], [8.179, 4.349, 24.162], [1.456, 0.848, 22.772], [5.066, 1.146, 16.752], [0.344, 6.1, 23.063], [5.212, 2.526, 20.985], [6.971, 6.044, 18.633], [4.187, 7.854, 22.581], [4.219, 2.598, 24.531], [5.304, 7.754, 18.784], [8.282, 9.791, 14.681], [5.935, 4.296, 19.196], [10.374, 0.496, 18.869], [4.341, 2.12, 13.631], [3.855, 3.762, 13.848], [8.539, 3.476, 11.309], [7.308, 0.381, 14.06], [9.805, 5.002, 16.765], [0.467, 3.694, 16.288], [0.542, 4.359, 19.132], [2.216, 3.53, 16.608], [0.364, 6.319, 17.052], [0.324, 7.925, 19.129], [8.134, 1.436, 12.891], [6.746, 7.986, 12.868], [4.965, 4.913, 14.598], [6.62, 2.478, 19.056], [5.061, 1.5, 18.82], [6.264, 5.85, 16.805], [4.322, 7.282, 15.793], [6.447, 1.23, 15.258], [2.047, 1.099, 20.197], [1.471, 6.224, 18.763], [2.063, 0.664, 13.271], [3.753, 9.053, 12.092], [1.414, 2.644, 19.513]]}, "structure_after_r2SCAN": {"cell_angstrom": [10.5, 10.5, 30.0], "elements": "O Si O Si O O O Si Si Si Si O O O O O O O Si O O O O O O O O Si Si O O O Si Si Si Si O O O O O Si O Si Si O O Si O O O Si Si Si O O Si O O O O O O O O O O Si Si O O Si O O O O Hf O Hf O Hf O O O O O O O Hf O O O O Hf O Hf Hf Hf Hf Hf O O O O O O O O Hf Hf O O O O O O O O Hf Hf O O Hf O Hf O O Hf O Hf O Hf O O Hf O Hf O Hf Hf O Hf O O O O O O O V O V V O O V O O O Sn O V O O O O O Sn O O V", "tags": "111000110111011110001100110111010010110011110001111000000001000001000001122112111111121221121221221122221211112111222112122222222112112122121122111111111111111111111111111", "positions_angstrom": [[10.236, 7.271, 12.206], [5.65, 5.892, 15.308], [6.252, 2.632, 9.618], [8.991, 2.382, 6.511], [5.299, 9.043, 7.41], [9.316, 6.219, 5.425], [8.628, 4.39, 18.112], [8.945, 1.898, 11.632], [4.609, 7.704, 7.993], [2.114, 5.074, 11.417], [5.033, 3.318, 10.43], [1.917, 0.431, 10.693], [9.418, 9.768, 7.772], [0.04, 1.847, 11.879], [7.161, 5.258, 9.923], [2.728, 6.572, 11.292], [4.453, 4.751, 9.824], [3.86, 3.095, 8.298], [1.38, 1.75, 6.87], [6.755, 5.609, 5.418], [6.734, 6.771, 14.461], [4.411, 7.769, 9.598], [10.026, 8.776, 5.424], [5.055, 3.831, 6.159], [8.207, 5.697, 12.236], [8.475, 1.185, 10.242], [8.08, 2.36, 7.865], [4.032, 7.577, 11.189], [9.811, 5.825, 11.654], [3.206, 4.207, 12.262], [10.437, 7.407, 7.623], [7.967, 7.314, 18.596], [5.292, 5.45, 6.091], [2.692, 6.386, 6.442], [2.851, 1.158, 9.605], [8.342, 5.941, 9.051], [5.376, 6.927, 11.85], [9.66, 5.739, 10.02], [0.071, 2.704, 6.783], [8.96, 0.892, 5.807], [1.951, 4.398, 9.927], [1.044, 0.569, 12.056], [0.619, 4.952, 12.059], [9.752, 8.668, 11.576], [9.948, 10.167, 6.274], [8.339, 5.241, 7.61], [8.464, 3.611, 5.592], [7.399, 1.616, 9.111], [8.136, 8.695, 11.704], [0.009, 9.853, 12.312], [5.905, 3.869, 11.752], [4.161, 2.634, 6.776], [5.199, 0.071, 7.925], [8.218, 5.172, 5.991], [0.951, 0.298, 6.272], [2.693, 2.35, 6.105], [10.4, 7.28, 5.992], [2.547, 5.174, 7.535], [3.906, 0.121, 8.903], [10.256, 8.735, 10.03], [8.208, 7.57, 8.892], [5.4, 6.366, 7.458], [3.919, 6.022, 5.408], [6.625, 0.3, 8.633], [1.715, 1.569, 8.433], [3.82, 2.184, 10.549], [4.995, 1.237, 6.799], [9.597, 8.398, 8.622], [3.162, 4.442, 8.863], [3.12, 7.67, 7.336], [1.366, 6.71, 5.59], [7.348, 4.544, 11.372], [2.658, 4.375, 17.349], [1.815, 9.04, 24.402], [1.816, 5.542, 24.406], [8.954, 4.83, 15.36], [4.426, 3.884, 20.346], [1.813, 2.039, 24.402], [6.759, 8.85, 19.014], [0.052, 2.016, 20.68], [4.008, 0.156, 20.274], [2.968, 5.421, 20.027], [2.862, 2.817, 19.722], [5.407, 5.656, 20.747], [3.659, 2.035, 16.338], [4.22, 3.792, 22.392], [3.99, 9.753, 15.354], [9.47, 3.797, 22.391], [2.966, 7.29, 23.978], [7.505, 0.232, 19.004], [8.155, 8.945, 20.544], [9.473, 7.289, 22.393], [5.844, 9.293, 17.205], [2.962, 0.29, 23.975], [6.741, 0.292, 22.589], [4.128, 8.185, 17.034], [0.38, 9.04, 22.872], [5.631, 5.541, 22.877], [4.004, 7.181, 20.221], [9.309, 7.264, 20.278], [9.467, 0.296, 22.39], [1.495, 3.792, 22.588], [9.506, 9.044, 24.34], [9.504, 2.044, 24.342], [8.126, 5.491, 20.362], [9.508, 5.541, 24.348], [6.779, 2.063, 17.324], [0.17, 5.576, 20.71], [1.431, 9.172, 19.109], [9.392, 3.913, 20.19], [6.745, 3.793, 22.586], [2.719, 7.329, 18.323], [0.142, 9.099, 20.802], [5.387, 9.07, 20.565], [4.216, 0.291, 22.392], [7.067, 5.541, 24.405], [4.257, 9.042, 24.35], [2.613, 3.582, 14.674], [3.892, -0.175, 13.462], [8.212, 0.292, 23.974], [2.88, 8.822, 20.546], [4.257, 5.539, 24.346], [8.216, 7.291, 23.976], [1.5, 7.291, 22.586], [2.963, 3.789, 23.976], [7.064, 2.043, 24.403], [6.747, 7.29, 22.588], [5.627, 2.043, 22.876], [7.066, 9.04, 24.403], [9.212, 0.242, 20.224], [3.275, 9.806, 18.029], [5.628, 9.04, 22.877], [1.608, 1.741, 17.682], [5.982, 9.662, 13.127], [0.377, 2.042, 22.873], [8.085, 2.299, 20.009], [8.214, 3.792, 23.976], [1.491, 0.291, 22.586], [5.007, 0.627, 16.66], [0.379, 5.542, 22.876], [5.256, 1.984, 20.808], [6.92, 5.526, 18.568], [4.222, 7.297, 22.395], [4.254, 2.041, 24.344], [5.305, 7.234, 18.614], [8.236, 9.482, 14.509], [5.931, 3.735, 19.025], [10.406, 0.0, 18.701], [4.423, 1.894, 13.451], [3.952, 3.523, 13.699], [8.527, 3.442, 11.412], [7.279, 0.13, 13.94], [9.781, 4.468, 16.653], [0.486, 3.213, 16.113], [0.536, 3.769, 18.952], [2.22, 3.066, 16.455], [0.329, 5.776, 16.966], [0.311, 7.43, 18.939], [8.102, 1.282, 12.861], [6.829, 7.778, 12.833], [5.156, 4.551, 14.442], [6.632, 1.922, 18.934], [5.088, 0.922, 18.695], [6.344, 5.436, 16.682], [4.352, 6.806, 15.625], [6.362, 0.866, 15.155], [2.062, 0.542, 20.035], [1.423, 5.686, 18.701], [2.066, 0.567, 13.287], [3.668, 8.93, 12.02], [1.414, 2.067, 19.308]]}, "run_times": ["melt and quench of 2 cells with the learned potential PET-MAD, 64 runs (171 atoms): 2,137 to 6,844 s each on 4 vCPUs (AMD EPYC, Intel Xeon).", "r²SCAN relaxation, 128 runs (171 atoms): 112 to 1,856 s each on 16 vCPUs (AMD EPYC, Intel Xeon).", "HSE06 single point, 4 runs (171 atoms): 634 to 1,281 s each on 16 vCPUs (AMD EPYC, Intel Xeon)."]}